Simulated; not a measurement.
{"material": "amorphous SiO₂/largely crystalline HfO₂ with an oxide layer of 50% Ce and 50% In", "family": "dipole layers between amorphous silica and largely crystalline hafnia", "design": {"dopant": "Ce", "codopant": "In", "share": 50}, "added_cations_1e14_per_cm2": {"Ce": 3.63, "In": 3.63}, "method": "Learned potentials made this structure. NEP89 quenched the two films, and PET-MAD relaxed them, and then, with every mass set to 25 u, melted the middle of the stack at 5000 K, held it at 3200 K for 4.5 ps, cooled it to 1400 K in 9 ps and then to 100 K, and relaxed it. r²SCAN at 500 eV (PAW, Γ point, dipole correction) then relaxed it for up to 12 steps, towards 0.12 eV/Å. Atoms tagged 0 stayed where the potentials put them, and those tagged 2 moved as one body. The undoped stacks' and crystalline oxides' values were calculated beforehand in the DFT code, with the same PAW files. A threshold shift is the vacuum step of a blank, which is the same stack with a layer of HfO₂, less this stack's.", "check_against_measurements": "This method missed its check: for six elements, differences between mean shifts were 0.32 V off, where 0.25 was allowed and predicting no change gives 0.44. That supports a large change's direction, and not its size. The other quantities are unchecked. No measured shift was compared for Ce. No measured shift was compared for In.", "limits": "There is no silicon channel, gate metal or fixed charge, and the layer was put at the interface by hand. The potentials have no explicit long-range electrostatics. PET-MAD's energies favour large dipoles more than r²SCAN's do, so it probably exaggerates differences between layers. The slab's free faces can set its gap. The melt's height is fixed by an assumed volume for each oxide, which the added thickness mostly repeats.", "note": "This is one small glass. Its step scatters from glass to glass by 0.6 to 1.2 V, depending on the layer, so only the mean of many is a prediction. A state's shares are as the DFT code divides it among the atoms, and another division would give other shares.", "zero_of_the_shifts": "The blank only adds HfO₂ to HfO₂, which should shift nothing, yet its vacuum step lies 0.26 ± 0.05 V from that of the stack with no layer, for an unknown cause. So the zero of these shifts is unsure by about that much, and those from the blank were mostly more negative than the measured ones.", "threshold_shift_of_all_cells_V": {"mean": -0.339, "standard_error": 0.061, "cells": 121, "mean_from_the_stack_with_no_layer": -0.083}, "r2SCAN": {"vacuum_step_hafnia_less_silica_eV": -0.529, "slab_gap_eV": 1.444, "highest_filled_state_shares": {"Si": 0.0, "O": 0.96, "Hf": 0.04, "Ce": 0.0, "In": 0.0}, "lowest_empty_state_shares": {"Si": 0.0, "O": 0.04, "Hf": 0.0, "Ce": 0.96, "In": 0.0}, "threshold_shift_V": -1.446, "largest_force_left_eV_per_angstrom": 0.19, "dopants": {"Ce": {"effective_coordination_number": 4.74, "oxygen_bond_angstrom": 2.199, "share_of_its_oxygens_on_Si": 0.42, "share_of_its_oxygens_on_Hf": 0.47}, "In": {"effective_coordination_number": 5.04, "oxygen_bond_angstrom": 2.125, "share_of_its_oxygens_on_Si": 0.28, "share_of_its_oxygens_on_Hf": 0.67}}, "Si_O_Si_bridges": 42, "oxygens_on_one_Si": 12, "O_O_bonds": 0}, "structure_from_the_learned_potentials": {"cell_angstrom": [10.5, 10.5, 30.0], "elements": "Si Si O O O Si O Si Si O O Si O O Si O O O O O O Si O O Si Si Si Si O O O Si O O O O Si O Si O O O O O Si O O O Si O O Si O Si O O Si O O O Si O Si O O O O O Si O Si O O O O Hf O Hf O Hf O O Hf O Hf Hf O O Hf O O O Hf O Hf O Hf O O O Hf O Hf O Hf Hf O Hf O O O O O O O O O O O O Hf O O O O Hf Hf O O Hf O O O Hf Hf Hf O Hf O O Hf O O O Ce O In O Ce O O O O O O Ce In O In O O Ce O O O In", "tags": "0110110001000111101101101011110110011101111111001001001110100000110001002121111122221222211212122111112211122121112121212212121212222122211122111111111111111111111111", "positions_angstrom": [[5.265, 9.789, 6.547], [7.492, 5.802, 9.579], [1.457, 5.375, 13.595], [4.364, 3.748, 6.952], [8.554, 5.288, 10.716], [10.437, 2.334, 12.74], [2.082, 4.79, 7.602], [4.171, 7.804, 8.56], [0.012, 1.104, 7.274], [3.034, 9.767, 12.348], [4.382, 6.175, 8.28], [0.307, 8.926, 6.282], [2.952, 1.602, 7.757], [5.52, 8.111, 17.62], [8.696, 9.049, 11.491], [6.387, 1.506, 12.958], [8.3, 4.7, 14.247], [5.263, 8.869, 7.924], [10.385, 3.524, 11.627], [7.833, 10.394, 11.197], [6.665, 4.502, 9.072], [3.644, 8.385, 11.658], [1.804, 2.926, 9.487], [0.81, 10.486, 6.385], [9.547, 8.932, 14.322], [8.231, 9.89, 6.519], [1.865, 5.786, 12.114], [6.337, 7.235, 11.875], [0.336, 2.809, 14.222], [0.976, 1.156, 12.209], [0.596, 0.721, 8.772], [7.318, 2.152, 16.654], [8.931, 1.744, 12.726], [3.448, 6.298, 5.911], [4.139, 8.991, 5.621], [7.765, 7.901, 12.109], [2.469, 0.702, 11.811], [7.37, 2.412, 10.657], [2.056, 1.378, 9.09], [2.771, 4.567, 11.469], [9.311, 8.429, 10.108], [9.751, 9.872, 15.622], [6.399, 6.785, 10.285], [4.19, 3.916, 13.582], [10.098, 4.776, 10.655], [3.433, 1.932, 12.245], [1.498, 8.148, 5.491], [10.365, 4.466, 9.078], [7.599, 1.343, 11.893], [6.758, 9.815, 5.86], [2.825, 8.132, 7.702], [6.159, 3.227, 9.953], [8.307, 6.558, 8.372], [2.994, 7.885, 6.094], [3.777, 8.245, 10.054], [2.726, 0.505, 10.225], [3.818, 3.509, 12.066], [8.932, 0.849, 6.911], [9.679, 9.401, 12.754], [9.318, 9.075, 5.593], [3.603, 5.219, 7.172], [0.397, 2.699, 7.163], [4.455, 2.186, 7.558], [5.073, 0.924, 6.721], [5.204, 3.66, 11.213], [0.582, 5.977, 11.14], [5.297, 2.321, 8.957], [10.45, 8.149, 7.7], [1.056, 3.74, 8.272], [6.086, 5.987, 12.829], [9.045, 8.014, 8.53], [8.076, 9.159, 7.952], [2.191, 5.641, 24.449], [5.62, 9.878, 20.912], [9.186, 5.641, 24.446], [9.935, 1.01, 18.242], [0.429, 9.746, 18.466], [0.444, 8.544, 20.129], [0.143, 7.723, 14.555], [7.621, 10.472, 20.254], [9.179, 2.832, 24.505], [2.185, 0.391, 24.455], [0.437, 1.683, 24.083], [0.441, 0.429, 22.5], [9.728, 5.883, 18.409], [9.193, 9.52, 22.986], [9.191, 0.392, 24.457], [0.436, 3.155, 22.697], [3.938, 6.931, 24.081], [3.474, 7.101, 19.249], [5.479, 6.898, 20.725], [5.688, 8.081, 24.508], [7.524, 6.694, 20.56], [5.684, 0.39, 24.442], [4.621, 3.345, 17.13], [7.446, 0.424, 22.499], [2.189, 4.268, 22.978], [9.207, 4.139, 20.914], [2.075, 9.196, 20.916], [2.22, 4.268, 20.807], [4.01, 5.416, 20.343], [6.302, 1.624, 20.267], [9.184, 4.266, 22.98], [7.424, 5.677, 22.499], [2.62, 0.85, 17.854], [4.433, 1.144, 20.466], [0.118, 4.017, 18.564], [5.681, 4.271, 22.982], [2.191, 2.833, 24.506], [8.987, 1.793, 19.853], [2.188, 8.083, 24.507], [2.64, 6.9, 16.013], [2.576, 9.702, 16.687], [5.639, 4.267, 20.866], [7.443, 8.401, 22.696], [8.845, 7.267, 17.1], [5.684, 5.639, 24.46], [6.275, 2.821, 15.537], [3.926, 0.422, 22.494], [3.888, 10.252, 19.131], [5.689, 9.512, 22.978], [5.681, 2.831, 24.506], [0.799, 7.169, 18.548], [3.939, 8.398, 22.689], [9.31, 9.608, 20.884], [3.933, 1.682, 24.075], [0.481, 3.336, 16.136], [3.935, 3.145, 22.681], [0.92, 1.539, 16.913], [7.438, 6.93, 24.083], [0.441, 8.401, 22.686], [0.443, 5.678, 22.494], [7.431, 3.151, 22.687], [0.477, 3.222, 20.326], [0.441, 6.935, 24.077], [2.19, 9.519, 22.98], [3.942, 5.674, 22.498], [4.945, 8.466, 19.528], [7.743, 5.414, 19.057], [6.555, 2.857, 17.926], [7.434, 1.685, 24.077], [9.193, 8.081, 24.509], [4.409, 4.832, 18.462], [7.142, 8.474, 19.603], [1.072, 8.353, 16.637], [9.492, 6.983, 20.258], [4.225, 6.569, 17.238], [2.744, 7.152, 12.16], [7.44, 8.953, 16.733], [3.972, 1.513, 16.417], [8.923, 2.352, 16.78], [8.207, 10.414, 18.295], [4.897, 5.051, 15.878], [3.8, 2.288, 18.898], [5.173, 8.328, 12.165], [6.488, 4.11, 13.702], [2.992, 5.168, 14.891], [6.918, 0.62, 16.247], [7.412, 3.401, 19.913], [10.256, 5.205, 16.418], [5.574, 9.27, 15.095], [5.148, 0.555, 14.724], [1.162, 1.563, 19.452], [8.109, 8.165, 14.652], [2.433, 3.765, 16.339], [9.154, 6.312, 15.084]]}, "structure_after_r2SCAN": {"cell_angstrom": [10.5, 10.5, 30.0], "elements": "Si Si O O O Si O Si Si O O Si O O Si O O O O O O Si O O Si Si Si Si O O O Si O O O O Si O Si O O O O O Si O O O Si O O Si O Si O O Si O O O Si O Si O O O O O Si O Si O O O O Hf O Hf O Hf O O Hf O Hf Hf O O Hf O O O Hf O Hf O Hf O O O Hf O Hf O Hf Hf O Hf O O O O O O O O O O O O Hf O O O O Hf Hf O O Hf O O O Hf Hf Hf O Hf O O Hf O O O Ce O In O Ce O O O O O O Ce In O In O O Ce O O O In", "tags": "0110110001000111101101101011110110011101111111001001001110100000110001002121111122221222211212122111112211122121112121212212121212222122211122111111111111111111111111", "positions_angstrom": [[5.265, 9.789, 6.547], [7.528, 5.789, 9.6], [1.651, 5.278, 13.608], [4.364, 3.748, 6.952], [8.606, 5.266, 10.731], [10.569, 2.314, 12.746], [2.082, 4.79, 7.602], [4.171, 7.804, 8.56], [0.012, 1.104, 7.274], [3.03, 9.704, 12.306], [4.382, 6.175, 8.28], [0.307, 8.926, 6.282], [2.952, 1.602, 7.757], [6.415, 7.754, 17.471], [8.915, 9.037, 11.456], [6.547, 1.139, 12.812], [8.756, 4.7, 13.992], [5.263, 8.869, 7.924], [10.478, 3.498, 11.624], [8.315, 10.477, 11.047], [6.665, 4.502, 9.072], [3.695, 8.345, 11.66], [1.806, 2.927, 9.482], [0.81, 10.486, 6.385], [10.202, 8.702, 14.146], [8.231, 9.89, 6.519], [2.014, 5.69, 12.085], [6.451, 7.303, 11.95], [0.634, 2.742, 14.186], [1.056, 1.128, 12.155], [0.596, 0.721, 8.772], [8.057, 1.866, 16.516], [9.023, 1.805, 12.785], [3.448, 6.298, 5.911], [4.139, 8.991, 5.621], [7.765, 8.18, 12.165], [2.552, 0.67, 11.777], [7.485, 2.372, 10.598], [2.056, 1.378, 9.09], [2.912, 4.463, 11.496], [9.387, 8.286, 10.097], [10.212, 9.694, 15.424], [6.505, 6.796, 10.375], [4.466, 3.817, 13.543], [10.147, 4.745, 10.667], [3.553, 1.869, 12.193], [1.498, 8.148, 5.491], [10.365, 4.466, 9.078], [7.801, 1.297, 11.821], [6.758, 9.815, 5.86], [2.825, 8.132, 7.702], [6.245, 3.18, 9.927], [8.307, 6.558, 8.372], [2.994, 7.885, 6.094], [3.826, 8.234, 10.059], [2.772, 0.492, 10.184], [4.008, 3.417, 12.064], [8.932, 0.849, 6.911], [10.07, 9.205, 12.596], [9.318, 9.075, 5.593], [3.603, 5.219, 7.172], [0.397, 2.699, 7.163], [4.455, 2.186, 7.558], [5.073, 0.924, 6.721], [5.362, 3.621, 11.208], [0.674, 5.906, 11.193], [5.297, 2.321, 8.957], [10.45, 8.149, 7.7], [1.056, 3.74, 8.272], [6.288, 6.065, 12.935], [9.045, 8.014, 8.53], [8.076, 9.159, 7.952], [3.142, 5.346, 24.277], [6.528, 9.577, 20.748], [10.138, 5.345, 24.274], [10.76, 0.733, 18.125], [1.413, 9.531, 18.327], [1.396, 8.269, 19.982], [1.028, 7.762, 14.333], [8.526, 10.176, 20.107], [10.131, 2.536, 24.333], [3.137, 0.095, 24.283], [1.389, 1.387, 23.911], [1.393, 0.133, 22.328], [10.611, 5.697, 18.225], [10.144, 9.224, 22.814], [10.143, 0.096, 24.285], [1.388, 2.86, 22.525], [4.89, 6.635, 23.91], [4.359, 6.827, 19.119], [6.405, 6.611, 20.559], [6.639, 7.785, 24.337], [8.45, 6.433, 20.408], [6.635, 0.095, 24.27], [5.443, 3.068, 17.009], [8.398, 0.128, 22.327], [3.141, 3.973, 22.806], [10.131, 3.873, 20.729], [3.037, 8.934, 20.737], [3.146, 4.004, 20.629], [4.942, 5.146, 20.19], [7.188, 1.326, 20.091], [10.135, 3.97, 22.808], [8.376, 5.382, 22.328], [3.421, 0.568, 17.741], [5.339, 0.827, 20.293], [0.944, 3.741, 18.337], [6.633, 3.975, 22.81], [3.142, 2.537, 24.334], [9.819, 1.509, 19.719], [3.14, 7.787, 24.336], [3.419, 6.743, 15.85], [3.452, 9.486, 16.429], [6.573, 3.983, 20.68], [8.394, 8.106, 22.525], [9.943, 7.229, 17.027], [6.635, 5.343, 24.288], [7.065, 2.577, 15.388], [4.878, 0.126, 22.322], [4.803, 9.963, 18.917], [6.64, 9.217, 22.806], [6.632, 2.535, 24.334], [1.737, 6.933, 18.361], [4.891, 8.102, 22.517], [10.254, 9.339, 20.7], [4.885, 1.386, 23.904], [1.123, 3.06, 16.122], [4.887, 2.85, 22.509], [1.703, 1.224, 16.744], [8.389, 6.635, 23.912], [1.393, 8.106, 22.515], [1.394, 5.383, 22.323], [8.382, 2.855, 22.515], [1.403, 3.018, 20.144], [1.393, 6.639, 23.906], [3.141, 9.223, 22.808], [4.894, 5.379, 22.326], [5.848, 8.176, 19.372], [8.664, 5.185, 18.874], [7.346, 2.627, 17.792], [8.385, 1.389, 23.906], [10.145, 7.785, 24.337], [5.211, 4.57, 18.281], [8.049, 8.189, 19.438], [1.83, 8.204, 16.479], [10.425, 6.722, 20.11], [5.002, 6.323, 17.079], [2.88, 7.046, 12.132], [8.332, 8.629, 16.565], [4.684, 1.319, 16.259], [9.666, 2.028, 16.691], [9.114, 10.089, 18.141], [5.6, 4.772, 15.7], [4.641, 1.997, 18.753], [5.206, 8.326, 12.213], [6.856, 4.207, 13.806], [3.395, 4.995, 14.827], [7.557, 0.336, 16.24], [8.313, 3.128, 19.745], [10.959, 4.992, 16.238], [6.529, 8.872, 14.965], [5.809, 0.102, 14.728], [2.021, 1.342, 19.287], [8.993, 7.637, 14.493], [3.052, 3.536, 16.208], [10.274, 5.94, 14.582]]}, "run_times": ["melt and quench of 2 cells with the learned potential PET-MAD, 64 runs (166 atoms): 2,064 to 6,425 s each on 4 vCPUs (AMD EPYC, Intel Xeon).", "r²SCAN relaxation, 127 runs (166 atoms): 439 to 4,465 s each on 16 vCPUs (AMD EPYC, Intel Xeon).", "HSE06 single point, 4 runs (166 atoms): 802 to 1,595 s each on 16 vCPUs (AMD EPYC, Intel Xeon).", "r²SCAN relaxation, with no result as it passed its time limit: 21,604 s on 16 vCPUs (AMD EPYC)."]}